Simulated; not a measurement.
{"formula": "Hf2ZrZn6", "space_group": "P6/mmm", "property": "Bader charges", "method": {"name": "r²SCAN, with Bader's analysis of the density", "program": "our DFT code", "known_error": "In our tests on over 100 crystals, our DFT code's and VASP's mean charges of an element differed by 0.01 e in the median, and by about 0.3 e at most, in perchlorates, where our DFT code's match a calculation with all the electrons."}, "notes": ["A Bader charge is not an oxidation state: in a salt it's usually smaller, and in an alloy it also counts how the atoms share the space.", "Our own script averages the atoms' charges, and gives any maximum of the density on a bond between two like atoms of a non-metal or metalloid to those atoms.", "Electrons between the atoms, as in an electride, count as an atom's unless the density has a maximum there.", "The values leave out spin–orbit coupling."], "values": {"mean_charges_e": {"Hf": 1.37, "Zr": 1.36, "Zn": -0.68}, "mean_basin_volumes_Å3": {"Hf": 15.7, "Zr": 15.5, "Zn": 17.2}}, "structure": {"cell": {"a": 7.395, "c": 3.167}, "sites": [["Hf", "2c", "1/3", "2/3", 0], ["Zr", "1a", 0, 0, 0], ["Zn", "6k", 0.3341, 0, 0.5]], "relaxed_in": "r²SCAN", "starting_structure": "a calculated one from the Alexandria database"}, "ground_state": {"method": "r²SCAN", "program": "our DFT code", "energy_above_hull_meV_per_atom": 14, "magnetic_order": "none"}, "run_times": {"this_property": ["Our DFT code, r²SCAN single point with Bader charges (9 atoms, 784 k-points): 27 s on 4 vCPUs (AMD EPYC)."]}}